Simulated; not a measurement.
{"series": "Knocking atoms off bare Ge(100), with buckled dimers (p(2×2)), then modified (added Cl: 4 in the cell, or 3.1 per nm²), along the normal", "what_changes": "the kicked atoms", "about": "These values are gathered from the members' own records, and the series may have further members that aren't given here. A pair of members is compared in the methods that have both. The methods disagree on it if two put it in opposite orders, each by more than any stated margin, and it's otherwise too close to tell if one is within that margin. Signs are counted likewise. A percentage is null where the mean size is within the margin. Agreement between methods doesn't show that they're right.", "quantities": [{"quantity": "the least kick that takes it off, in eV", "methods_and_checks": ["Molecular dynamics in r²SCAN in VASP, on few k-points, with each threshold found to within 3%. Where surfaces are compared, each has one site, chosen for its few bonds to the host, and beside a foreign atom if any is. It needn't be the easiest site. A group's atoms all get the same velocity, and the threshold for a recoil of just one of them could be quite different. A sample was searched again in other functionals. Three thresholds in r²SCAN were checked against electron-beam damage. A threshold's largest part is the energy to free an atom, which was checked by 24 elements' cohesive energies, without zero-point or spin–orbit terms. In r²SCAN those are a mean of 0.36 eV (6%) off, and the differences between elements 0.51 eV (25%), of which 94% have the right sign. The three thresholds meet the marks that were set beforehand, but those differences miss theirs, of 20%, so a comparison between elemental solids is rough."], "members": [{"member": "Cl from atom 74, with 1 bond to Ge", "r²SCAN": 3.95}, {"member": "GeCl from atom 60, with 3 bonds to Ge", "note": "After a weaker kick it comes back while moving fast sideways, and might then bounce off.", "r²SCAN": 5.94}]}, {"quantity": "the frozen removal energy, in eV", "methods_and_checks": ["In VASP, on few k-points. The energy to take the kicked atoms far away with every atom frozen, theirs and the slab's, as single points on the r²SCAN structure. The slab and the free atoms are each neutral, and each the lowest that a few starting spins led to. The other methods start from r²SCAN's electronic states, and only rVV10 has long-range dispersion. Nothing relaxes, so it's more than a desorption energy. It can't be measured."], "members": [{"member": "Cl from atom 74, with 1 bond to Ge", "r²SCAN": 3.57, "r²SCAN+rVV10": 3.67, "PBEsol": 3.82, "RPBE": 3.33, "HSE06": 3.58}, {"member": "GeCl from atom 60, with 3 bonds to Ge", "r²SCAN": 4.7, "r²SCAN+rVV10": 4.94, "PBEsol": 4.58, "RPBE": 3.65, "HSE06": 4.84}], "agreement": {"margin": 0.1, "all methods": {"on_each_member's_sign": {"agree": 2, "disagree": 0}, "on_each_pair's_order": {"agree": 1, "disagree": 0}}, "r²SCAN+rVV10 against r²SCAN": {"on_each_member's_sign": {"agree": 2, "disagree": 0}, "on_each_pair's_order": {"agree": 1, "disagree": 0}, "mean_difference": 0.17, "mean_absolute_difference_as_percent_of_the_mean_size": 4.1, "mean_absolute_difference_in_changes_between_members_as_percent_of_their_mean_size": 12.4}, "PBEsol against r²SCAN": {"on_each_member's_sign": {"agree": 2, "disagree": 0}, "on_each_pair's_order": {"agree": 1, "disagree": 0}, "mean_difference": 0.065, "mean_absolute_difference_as_percent_of_the_mean_size": 4.5, "mean_absolute_difference_in_changes_between_members_as_percent_of_their_mean_size": 32.7}, "RPBE against r²SCAN": {"on_each_member's_sign": {"agree": 2, "disagree": 0}, "on_each_pair's_order": {"agree": 1, "disagree": 0}, "mean_difference": -0.645, "mean_absolute_difference_as_percent_of_the_mean_size": 15.6, "mean_absolute_difference_in_changes_between_members_as_percent_of_their_mean_size": 71.7}, "HSE06 against r²SCAN": {"on_each_member's_sign": {"agree": 2, "disagree": 0}, "on_each_pair's_order": {"agree": 1, "disagree": 0}, "mean_difference": 0.075, "mean_absolute_difference_as_percent_of_the_mean_size": 1.8, "mean_absolute_difference_in_changes_between_members_as_percent_of_their_mean_size": 11.5}}}]}